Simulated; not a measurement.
{"formula": "ScMg4", "space_group": "I4/mmm", "property": "optical response and colour of a metal", "method": {"name": "r²SCAN", "program": "dft", "known_error": "In our tests on 21 metals, its reflectance near 633 nm missed the measured one by 4 percentage points in the median, but by 19 to 28 in copper, TiN and AuAl₂, and in an earlier test by 38 in VN."}, "notes": ["The spectrum is that of independent particles, without local fields or spin–orbit coupling. The free electrons' damping isn't calculated, but taken as 0.1 eV. The transitions between bands are smeared by 0.1 eV, and their lifetimes, which would smooth peaks and dips, are left out.", "A reflectance is a flat surface's at normal incidence, and the colour is that of its mirror reflection in daylight. They and ε are means over polarisations. The film is free-standing and has that mean ε, and the sunlight is AM1.5G. The sphere is far smaller than the wavelength, and a value for a range is a mean over photon energy.", "These are the figures of the magnetic order that is given, and can change much with that order. The plasma energy and colour can be far off if the moments are false.", "The lowest plasmon is taken as the first energy at which ε₁ rises through zero with an ε₂ under 2, or under 5 if that zero is sharp. The strongest peak of energy loss can lie far higher. Over 8 eV ε₁ often grazes zero, so the plasmon can be many eV wide, and another zero could have counted. Its energy hasn't been tested against measurement."], "caution": "The crystal's structure or ground state is in some doubt; see the notes after the results.", "structure": {"cell": {"a": 3.336, "c": 20.556}, "sites": [["Sc", "2a", 0, 0, 0], ["Mg", "4e", 0, 0, 0.201], ["Mg", "4e", 0, 0, 0.3964]], "relaxed_in": "r²SCAN", "starting_structure": "a calculated one from the Alexandria database"}, "values": {"unscreened_plasma_energy_of_free_electrons_eV": 4.84, "least_unscreened_plasma_energy_over_polarisations_eV": 4.47, "polarisation_of_plasmon_and_onset": "across c", "lowest_plasmon_eV": 11.64, "interband_onset_eV": null, "reflectance_percent": {"450 nm": 74, "550 nm": 73, "633 nm": 71, "650 nm": 72}, "permittivity_at_633_nm": {"ε1": -16, "ε2": 23}, "interband_ε2": {"0.5 eV": 63, "0.75 eV": 46, "1 eV": 41, "1.25 eV": 39, "1.5 eV": 38, "2 eV": 22, "3 eV": 8.3, "5 eV": 1.5}, "plasmonic_quality_−ε1/ε2_at_633_nm": 0.72, "colour_CIELAB": {"L*": 88, "a*": 0, "b*": -2, "C*": 2}, "sunlight_absorbed_by_an_opaque_piece_percent": 27, "daylight_through_a_10_nm_film_percent": 19, "width_of_hyperbolic_range_eV": 0.0, "absorption_of_a_small_sphere_in_water_um2_per_um3": {"400 to 700 nm": 11, "700 to 1350 nm": 3.5}, "mean_interband_ε2_from_800_to_2500_nm": 45}, "ground_state": {"method": "r²SCAN", "program": "dft", "energy_above_hull_meV_per_atom": 4, "magnetic_order": "antiferromagnetic"}, "notes_on_the_results": {"notes": ["The free electrons' plasma energy is 4.84 eV (5.0 across c and 4.5 along c). The plasmon is given for light polarised across c, where the crystal conducts best. With the transitions between bands, the lowest plasmon lies at 11.64 eV, where that polarisation's ε₁ rises through zero and ε₂, with the free electrons' part, is 0.11.", "For light polarised across c, the ε₂ of the transitions between bands is already over 1 at 0.3 eV, the lowest energy that is looked at, so no onset is given. A clear window, in which it stays under 1 just above the plasmon, is looked for only where the plasmon lies under 5 eV.", "At 633 nm, depending on the polarisation, it reflects 71% across c and 73% along c, a contrast of 2 points.", "The absorption of a small sphere of it in water has no strong, clear peak between 0.5 and 5 eV, but rises to 376 μm² per μm³ by 5 eV. The sphere's plasmon needs ε₁ near −3.5 and a small ε₂.", "The remaining notes are on the crystal's structure and ground state.", "Learned potentials relaxed some other structures of this formula and put them higher, and DFT didn't calculate them, so one may still be lower.", "DFT often gives a metal weak moments that the real one lacks, so this one's may not be real."]}, "run_times": {"this_property": ["r²SCAN single point with independent-particle optics (10 atoms, 512 k-points, 75 empty bands, spin-polarised): 13 min on 16 vCPUs (AMD EPYC)."]}}